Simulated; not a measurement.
{"material": "Hf0.5Zr0.5O2 with N on 3.12% of the anion sites and compensating vacancies on 1.56% of the O sites, stress-free", "series": ["Fluorite oxides with 2 N on anion sites and 1 anion vacancy, in a cell of 32 formula units, stress-free: the host changes", "Hf0.5Zr0.5O2 with 2n N on anion sites and n anion vacancies, in a cell of 32 formula units, stress-free: the number n changes"], "method": "Plane-wave PAW DFT in our DFT code, with static nuclei, in a neutral periodic cell of 32 formula units, Hf16Zr16O61N2. Structures were searched with the learned potential PET-MAD, which also proposed the steps, and relaxed on r²SCAN+rVV10's forces at the k-point (¼, ¼, ¼). Values in r²SCAN, PBEsol and LDA are each relaxed again in that functional, on its own lattice, and HSE06's are single points on the r²SCAN+rVV10 structures. Energies, gaps and charges are taken on four k-points that include Γ, after a search for lower electronic states, which also tries spin in the main method, and in the others if the gap is narrow. A gap is between the last filled and the first empty level there, a defect's included. The smooth cutoff is centred at 570 eV, or 510 eV in HSE06. The cell's edges are free and its angles held, but for the monoclinic phase's own. The polar phase's long axis is a, its polar and spacer layers alternate along b, and its polar axis is c. Space groups are those of the pure oxides. Each phase was tested for a plateau by relaxing its atoms further, towards 0.001 eV/Å, and then its cell if they moved, and any fall of over 0.5 meV per formula unit was kept. The cations are in one fixed quasi-random arrangement. Coordinations are Hoppe's effective ones, with their weighted bond lengths. PET-MAD tried each compensating vacancy or guest anion on each site in turn, separately in each stress-free phase. The search for the tetragonal phase leans against forms in which Hf and Zr lose their eighth bond, and of two searches for a sevenfold phase, one that keeps it whole is preferred to one that half collapses. Two cells' levels are lined up by the mean electrostatic potential at their O atoms. There is no vibrational, surface or interface energy.", "known_errors": ["The checks against measurements give mean differences, for r²SCAN+rVV10 unless another method is named. Our marks were set beforehand. A value's is in brackets, and changes between compositions or stresses have to be within 50% of their size, with 80% going the right way.", "The polar phase's lattice constants, against measured ones of HfO2 with Ce, Y or Zr and of ZrO2: 0.6% off on 16 values (mark 1%). This met our marks.", "The HSE06 gap, against a film of Hf0.5Zr0.5O2: 6% too high on 1 value (mark 10%). This met our marks.", "The tetragonal phase's energy over the monoclinic's at 0 K, against the heats of that change in hot HfO2 and ZrO2: 28% too high on 2 values (mark 30%); the change is 98% off. This missed our marks.", "Whether the dopants with which one lab found a high remanent polarisation (Y, La, Sr, Ba, Nd, Sm and Er) favour polar over monoclinic HfO2, at 6.25%, more than those with a low one (Al, Ga, In, Mg, Co and Ni): 42 of 42 pairs go the right way. This met our marks. The order within either group wasn't tested.", "Which way HfO2's phases move with more Y, Sr, Ba, Mg or Ce, against experiment: 5 of 6 go the right way. This met our marks. The wrong one is Mg's.", "Other dopants weren't checked, nor the effects of vacancies or strain.", "VASP's r²SCAN+rVV10 differs by 6% on 23 energies (of 36 meV per formula unit on average).", "In undoped crystals, on 33 energies (of 47 meV per formula unit on average), the differences from the RPA are 6% for r²SCAN+rVV10, 33% for r²SCAN, 13% for PBEsol, 35% for LDA and 50% for HSE06.", "A doped cell's stress-free phases are searched twice, the second time harder. So a lower form may remain.", "Another quasi-random arrangement of the dopants changed 84 energies between phases by 24% on average, and 28 meV per formula unit at most."], "energy_over_the_polar_phase_meV_per_formula_unit": {"monoclinic (P2₁/c)": {"r²SCAN+rVV10": -48.9, "r²SCAN": -65.4, "PBEsol": -64.0, "LDA": -52.7, "HSE06": -75.9, "methods_agree_on_the_sign": "yes"}, "antipolar orthorhombic (Pbca)": {"r²SCAN+rVV10": -12.8, "r²SCAN": -9.9, "PBEsol": -10.5, "LDA": -12.2, "HSE06": -7.3, "methods_agree_on_the_sign": "yes"}, "tetragonal (P4₂/nmc)": {"r²SCAN+rVV10": 29.1, "r²SCAN": 33.3, "PBEsol": 29.7, "LDA": 16.1, "HSE06": 33.1, "methods_agree_on_the_sign": "yes"}}, "lowest_of_these": {"r²SCAN+rVV10": "monoclinic", "r²SCAN": "monoclinic", "PBEsol": "monoclinic", "LDA": "monoclinic", "HSE06": "monoclinic"}, "changes": {"from": "Hf0.5Zr0.5O2, stress-free", "the monoclinic (P2₁/c) phase's energy over the polar phase's, in meV per formula unit": {"r²SCAN+rVV10": -10.0, "r²SCAN": -9.7, "PBEsol": -7.6, "LDA": -8.5, "HSE06": -10.3, "methods_agree_on_the_sign": "yes"}, "the antipolar orthorhombic (Pbca) phase's energy over the polar phase's, in meV per formula unit": {"r²SCAN+rVV10": 4.0, "r²SCAN": 3.1, "PBEsol": 3.5, "LDA": 3.7, "HSE06": 3.2, "methods_agree_on_the_sign": "yes"}, "the tetragonal (P4₂/nmc) phase's energy over the polar phase's, in meV per formula unit": {"r²SCAN+rVV10": -24.8, "r²SCAN": -23.1, "PBEsol": -20.8, "LDA": -23.1, "HSE06": -21.1, "methods_agree_on_the_sign": "yes"}, "the polar phase's gap, in eV": {"r²SCAN+rVV10": -0.9, "r²SCAN": -0.85, "PBEsol": -0.72, "LDA": -0.77, "HSE06": -1.07, "methods_agree_on_the_sign": "yes"}, "the polar phase's last filled and first empty levels, in eV": {"HSE06": [0.37, -0.7]}}, "phases": {"polar orthorhombic (Pca2₁)": {"search": "PET-MAD relaxed 211 starts, of which 211 kept this phase, and r²SCAN+rVV10 refined 18.", "r²SCAN+rVV10": {"a_b_c_A": [5.247, 5.042, 5.082], "volume_per_cation_site_A3": 33.61, "by_element": {"Hf": {"coordination": 6.7, "bond_A": 2.134, "bader_charge_e": 2.72}, "Zr": {"coordination": 6.6, "bond_A": 2.144, "bader_charge_e": 2.67}, "O": {"coordination": 3.4, "bond_A": 2.138, "bader_charge_e": -1.36}, "N": {"coordination": 3.8, "bond_A": 2.13, "bader_charge_e": -1.71}}, "mean_anion_shifts_from_fluorite_A": {"tetragonal_along_a": 0.34, "polar_along_c": 0.274, "antipolar_along_c": 0.269}, "rms_shift_from_the_pure_phase_A": 0.08}, "r²SCAN": {"a_b_c_A": [5.262, 5.053, 5.096]}, "PBEsol": {"a_b_c_A": [5.238, 5.036, 5.074]}, "LDA": {"a_b_c_A": [5.194, 4.999, 5.033]}, "gap_eV": {"r²SCAN+rVV10": 3.68, "r²SCAN": 3.73, "PBEsol": 3.31, "LDA": 3.28, "HSE06": 4.65}, "lowest_sites_found": [{"what": "N", "bonded_sites": ["Hf", "Zr", "Zr", "Zr"], "nearest_vacancy_A": 4.2}, {"what": "N", "bonded_sites": ["Hf", "Hf", "Hf", "Zr"], "nearest_vacancy_A": 2.5}, {"what": "anion vacancy", "bonded_sites": ["Hf", "Zr", "Zr"]}]}, "monoclinic (P2₁/c)": {"search": "PET-MAD relaxed 211 starts, of which 211 kept this phase, and r²SCAN+rVV10 refined 16.", "r²SCAN+rVV10": {"a_b_c_A": [5.294, 5.125, 5.198], "angles_deg": [90.0, 90.0, 99.4], "volume_per_cation_site_A3": 34.78, "by_element": {"Hf": {"coordination": 6.6, "bond_A": 2.126, "bader_charge_e": 2.7}, "Zr": {"coordination": 6.7, "bond_A": 2.142, "bader_charge_e": 2.67}, "O": {"coordination": 3.4, "bond_A": 2.134, "bader_charge_e": -1.35}, "N": {"coordination": 3.8, "bond_A": 2.132, "bader_charge_e": -1.74}}}, "r²SCAN": {"a_b_c_A": [5.316, 5.143, 5.201], "angles_deg": [90.0, 90.0, 99.5]}, "PBEsol": {"a_b_c_A": [5.29, 5.122, 5.19], "angles_deg": [90.0, 90.0, 99.7]}, "LDA": {"a_b_c_A": [5.24, 5.079, 5.155], "angles_deg": [90.0, 90.0, 99.7]}, "gap_eV": {"r²SCAN+rVV10": 3.99, "r²SCAN": 4.02, "PBEsol": 3.57, "LDA": 3.54, "HSE06": 5.0}, "last_filled_and_first_empty_levels'_shifts_from_the_polar_phase_eV": {"HSE06": [-0.11, 0.24]}, "lowest_sites_found": [{"what": "N", "bonded_sites": ["Hf", "Hf", "Zr", "Zr"], "nearest_vacancy_A": 4.0}, {"what": "N", "bonded_sites": ["Hf", "Hf", "Hf", "Zr"], "nearest_vacancy_A": 2.5}, {"what": "anion vacancy", "bonded_sites": ["Hf", "Hf", "Zr"]}]}, "antipolar orthorhombic (Pbca)": {"search": "PET-MAD relaxed 211 starts, of which 211 kept this phase, and r²SCAN+rVV10 refined 18.", "r²SCAN+rVV10": {"a_b_c_A": [5.237, 5.019, 5.086], "volume_per_cation_site_A3": 33.42, "by_element": {"Hf": {"coordination": 6.7, "bond_A": 2.133, "bader_charge_e": 2.71}, "Zr": {"coordination": 6.8, "bond_A": 2.149, "bader_charge_e": 2.68}, "O": {"coordination": 3.4, "bond_A": 2.14, "bader_charge_e": -1.36}, "N": {"coordination": 3.8, "bond_A": 2.123, "bader_charge_e": -1.71}}}, "r²SCAN": {"a_b_c_A": [5.247, 5.033, 5.099]}, "PBEsol": {"a_b_c_A": [5.229, 5.013, 5.078]}, "LDA": {"a_b_c_A": [5.19, 4.975, 5.036]}, "gap_eV": {"r²SCAN+rVV10": 3.67, "r²SCAN": 3.74, "PBEsol": 3.27, "LDA": 3.23, "HSE06": 4.64}, "last_filled_and_first_empty_levels'_shifts_from_the_polar_phase_eV": {"HSE06": [0.03, 0.03]}, "lowest_sites_found": [{"what": "N", "bonded_sites": ["Hf", "Hf", "Zr", "Zr"], "nearest_vacancy_A": 4.1}, {"what": "N", "bonded_sites": ["Hf", "Hf", "Zr", "Zr"], "nearest_vacancy_A": 2.5}, {"what": "anion vacancy", "bonded_sites": ["Hf", "Hf", "Zr"]}]}, "tetragonal (P4₂/nmc)": {"search": "PET-MAD relaxed 211 starts, of which 211 kept this phase, and r²SCAN+rVV10 refined 18.", "r²SCAN+rVV10": {"a_b_c_A": [5.168, 5.07, 5.075], "volume_per_cation_site_A3": 33.24, "by_element": {"Hf": {"coordination": 6.6, "bond_A": 2.138, "bader_charge_e": 2.73}, "Zr": {"coordination": 6.7, "bond_A": 2.16, "bader_charge_e": 2.68}, "O": {"coordination": 3.4, "bond_A": 2.148, "bader_charge_e": -1.36}, "N": {"coordination": 3.9, "bond_A": 2.16, "bader_charge_e": -1.76}}, "rms_shift_from_the_pure_phase_A": 0.14, "share_of_Hf_and_Zr_with_eight_bonds_of_those_that_vacancies_allow": 0.93}, "r²SCAN": {"a_b_c_A": [5.192, 5.082, 5.089]}, "PBEsol": {"a_b_c_A": [5.154, 5.063, 5.068]}, "LDA": {"a_b_c_A": [5.09, 5.021, 5.025]}, "gap_eV": {"r²SCAN+rVV10": 4.17, "r²SCAN": 4.21, "PBEsol": 3.69, "LDA": 3.58, "HSE06": 5.18}, "last_filled_and_first_empty_levels'_shifts_from_the_polar_phase_eV": {"HSE06": [0.13, 0.67]}, "lowest_sites_found": [{"what": "N", "bonded_sites": ["Hf", "Hf", "Zr", "Zr"], "nearest_vacancy_A": 2.6}, {"what": "anion vacancy", "bonded_sites": ["Hf", "Hf", "Hf", "Zr"]}, {"what": "N", "bonded_sites": ["Hf", "Hf", "Zr", "Zr"], "nearest_vacancy_A": 2.6}]}, "non-polar orthorhombic (Pbcn)": {"search": "PET-MAD relaxed 259 starts, of which 239 kept this phase, and r²SCAN+rVV10 refined 18.", "not_found": "In r²SCAN+rVV10 it relaxed to a structure nearer to the polar phase. It ended 0.08 Å rms from the pure polar phase, with 0 atoms over 0.7 Å from its sites, and 6% of the way to the antipolar phase. That end lies at +9.4 meV per formula unit from the polar phase."}}, "r²SCAN+rVV10_structure_of_the_polar_phase": {"cell_A": [[10.495, 0.0, 0.0], [0.0, 10.083, 0.0], [0.0, 0.0, 10.163]], "fractional_positions": {"Hf": "0.0187 0.0097 0.0009; 0.0164 0.0094 0.4992; 0.9878 0.2448 0.7510; 0.0149 0.5098 0.4994; 0.9836 0.7410 0.2500; 0.2647 0.2436 0.5006; 0.2683 0.7418 0.4989; 0.4818 0.2447 0.2455; 0.4876 0.2333 0.7466; 0.5143 0.5073 0.0010; 0.5161 0.5067 0.4998; 0.4850 0.7418 0.2504; 0.7497 0.0170 0.7576; 0.7665 0.2449 0.0024; 0.7608 0.2359 0.5077; 0.7646 0.7413 0.9990", "Zr": "0.9832 0.2436 0.2537; 0.0148 0.5092 0.0003; 0.9824 0.7413 0.7495; 0.2333 0.0077 0.2480; 0.2343 0.0080 0.7469; 0.2677 0.2420 0.9963; 0.2345 0.5099 0.2507; 0.2349 0.5077 0.7483; 0.2660 0.7391 0.9998; 0.5169 0.0104 0.9993; 0.5117 0.0201 0.4848; 0.4734 0.7213 0.7631; 0.7361 0.0090 0.2492; 0.7335 0.5084 0.2516; 0.7331 0.5071 0.7504; 0.7633 0.7424 0.4982", "O": "0.1339 0.1441 0.1244; 0.1154 0.1446 0.3764; 0.1333 0.1462 0.6249; 0.1180 0.1442 0.8739; 0.0645 0.4114 0.1833; 0.1813 0.4115 0.4326; 0.0621 0.4124 0.6788; 0.1812 0.4083 0.9306; 0.1327 0.6447 0.1266; 0.1160 0.6469 0.3757; 0.1331 0.6484 0.6245; 0.1121 0.6447 0.8750; 0.0664 0.9083 0.1780; 0.1835 0.9111 0.4316; 0.0667 0.9091 0.6774; 0.1813 0.9092 0.9272; 0.3838 0.1062 0.1230; 0.3643 0.1118 0.3700; 0.3794 0.1047 0.6191; 0.3702 0.1037 0.8700; 0.3153 0.3410 0.1788; 0.4312 0.3415 0.4279; 0.3167 0.3359 0.6812; 0.4379 0.3346 0.9331; 0.3851 0.6061 0.1286; 0.3666 0.6078 0.3753; 0.3784 0.6007 0.6203; 0.3185 0.8403 0.1815; 0.4342 0.8408 0.4289; 0.3334 0.8461 0.6742; 0.4305 0.8445 0.9272; 0.6345 0.1457 0.1256; 0.6158 0.1512 0.3706; 0.6229 0.1480 0.8793; 0.5655 0.4117 0.1829; 0.6835 0.4088 0.4356; 0.5659 0.4061 0.6786; 0.6843 0.4115 0.9334; 0.6334 0.6463 0.1267; 0.6148 0.6421 0.3762; 0.6276 0.6476 0.6275; 0.6192 0.6418 0.8795; 0.5676 0.9102 0.1773; 0.6773 0.9077 0.4266; 0.6757 0.9039 0.9143; 0.8848 0.1063 0.1272; 0.8636 0.1055 0.3806; 0.8906 0.1077 0.6289; 0.8723 0.1107 0.8803; 0.8155 0.3409 0.1805; 0.9301 0.3405 0.4346; 0.8127 0.3343 0.6861; 0.9332 0.3421 0.9299; 0.8827 0.6082 0.1248; 0.8675 0.6067 0.3748; 0.8811 0.6058 0.6249; 0.8644 0.6085 0.8753; 0.8168 0.8414 0.1762; 0.9313 0.8429 0.4271; 0.8061 0.8435 0.6764; 0.9276 0.8466 0.9262", "N": "0.3670 0.6013 0.8760; 0.6282 0.1131 0.6289"}}, "run_times": ["one phase's search with PET-MAD, and its r²SCAN+rVV10 relaxations in our DFT code, 10 runs (95 atoms): 649 to 4,500 s each on 8 vCPUs (AMD EPYC, Intel Xeon).", "tighter r²SCAN+rVV10 relaxations of the phases in our DFT code, 4 runs (95 atoms): 57 to 133 s each on 8 vCPUs (AMD EPYC, Intel Xeon).", "r²SCAN+rVV10 single points in our DFT code, with a search for lower electronic states and Bader charges (95 atoms): 1,257 s on 16 vCPUs (AMD EPYC).", "the phases, bands and saddle relaxed again in r²SCAN, in our DFT code, with steps from PET-MAD (95 atoms): 2,167 s on 8 vCPUs (AMD EPYC).", "tighter r²SCAN relaxations of the phases in our DFT code (95 atoms): 495 s on 8 vCPUs (Intel Xeon).", "r²SCAN single points in our DFT code, with a search for lower electronic states (95 atoms): 661 s on 16 vCPUs (AMD EPYC).", "the phases, bands and saddle relaxed again in PBEsol, in our DFT code, with steps from PET-MAD (95 atoms): 1,614 s on 8 vCPUs (AMD EPYC).", "tighter PBEsol relaxations of the phases in our DFT code (95 atoms): 841 s on 8 vCPUs (Intel Xeon).", "PBEsol single points in our DFT code, with a search for lower electronic states (95 atoms): 105 s on 16 vCPUs (AMD EPYC).", "the phases, bands and saddle relaxed again in LDA, in our DFT code, with steps from PET-MAD (95 atoms): 1,844 s on 8 vCPUs (AMD EPYC).", "tighter LDA relaxations of the phases in our DFT code (95 atoms): 252 s on 8 vCPUs (Intel Xeon).", "LDA single points in our DFT code, with a search for lower electronic states (95 atoms): 123 s on 16 vCPUs (Intel Xeon).", "HSE06 single points in our DFT code, with a search for lower electronic states (95 atoms): 82 s on one H200."]}